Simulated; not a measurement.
{"formula": "Y6As2P3S", "space_group": "C2/m", "property": "orbital make-up of the electronic states", "method": {"name": "r²SCAN, with Löwdin's projections of the states", "program": "our DFT code", "known_error": "In our tests on 61 crystals, our DFT code and VASP agreed within 0.05 eV on a centre and 1 point on a share nine times in ten, but another choice of orbitals often changes a share by 10 to 60% of itself, and typically moves a centre by 0.1 eV, or by 0.3 for an early metal's d and 0.7 for a metal's p."}, "notes": ["Our DFT code projects the states on free atoms' orbitals, made orthogonal by Löwdin's method, and our own script averages over energy, so counts and shares are approximate.", "A shell's centre is the mean energy of the middle 80% of its filled states, over all its element's atoms, and its marks are the means around their 10% and 90% points. Its count includes its share of the bonds, so a formally empty shell has one too.", "Energies are from the Fermi level, and states are counted down to −17 eV. A shell may have gaps between its marks, so its centre is a mean and needn't be a level. Weight in a distant band can pull a mark far out, and the centre too.", "Densities of states are of both spins, and are converged to about 5%, except beside narrow peaks and in dips. Those at the Fermi level are averaged over about 0.1 eV, so beside a steep edge they take in its tail.", "The rest of the states lies in shells that aren't named, such as most elements' outer s, or in no orbital, as between the atoms. Most metals' empty p shells aren't projected on, so their neighbours' counts and shares take in part of that weight.", "The d shell of Y is wide enough to take in part of the neighbours' states, so its weight in the filled states and at the Fermi level can be too high."], "structure": {"cell": {"a": 17.592, "b": 4.034, "c": 8.071, "beta": 103.32}, "sites": [["Y", "4i", 0.1654, 0, 0.0866], ["Y", "4i", 0.1682, 0, 0.5797], ["Y", "4i", 0.4984, 0, 0.7552], ["As", "4i", 0.3345, 0, 0.1691], ["P", "2a", 0, 0, 0], ["P", "4i", 0.3344, 0, 0.6656], ["S", "2c", 0, 0, 0.5]], "relaxed_in": "r²SCAN", "starting_structure": "a calculated one from the Alexandria database"}, "values": {"filled_shells": {"Y 4d": {"electrons_per_atom": 2.0, "centre_eV": null, "lower_mark_eV": null, "upper_mark_eV": -1.4}, "As 4s": {"electrons_per_atom": 1.5, "centre_eV": -10.9, "lower_mark_eV": -11.3, "upper_mark_eV": -10.1}, "As 4p": {"electrons_per_atom": 4.0, "centre_eV": -2.76, "lower_mark_eV": -4.2, "upper_mark_eV": -1.7}, "P 3p": {"electrons_per_atom": 4.0, "centre_eV": -2.99, "lower_mark_eV": -4.2, "upper_mark_eV": -2.0}, "S 3p": {"electrons_per_atom": 4.8, "centre_eV": -4.76, "lower_mark_eV": -5.4, "upper_mark_eV": -3.3}}, "states_at_the_fermi_level_per_eV_per_atom": 0.16, "mean_states_per_eV_per_atom_in_ranges_from_the_fermi_level": {"−1.5 to 0 eV": 0.1, "−0.3 to 0 eV": 0.14, "0 to 0.3 eV": 0.2, "0 to 1.5 eV": 0.33}, "shares_at_the_fermi_level_percent": {"Y 4d": 79, "P 3p": 8, "As 4p": 6, "S 3p": 2, "the rest": 5}, "states_at_the_fermi_level_per_eV_per_atom_of_its_element": {"Y 4d": 0.25, "As 4s": 0.001, "As 4p": 0.06, "P 3p": 0.049, "S 3p": 0.036}}, "ground_state": {"method": "r²SCAN", "program": "our DFT code", "energy_above_hull_meV_per_atom": 5, "magnetic_order": "none"}, "notes_on_the_results": {"notes": ["Part of Y 4d lies far down, among the s bands, which pull its lower mark down to −9.5 eV, and can pull its centre too, which comes out at −3.57 eV, so neither is given as a value.", "Within 1.5 eV of the Fermi level the density of states, per eV and atom and averaged over about 0.1 eV, is highest (0.50) at the upper end of that range. Within 1.5 eV of the Fermi level it is lowest (0.052) at −0.80 eV."]}, "run_times": {"this_property": ["Our DFT code, r²SCAN single point with density of states (12 atoms, 405 k-points, 2,601-point k-mesh for the density of states): 70 s on 16 vCPUs (AMD EPYC)."]}}